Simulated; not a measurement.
{"formula": "Ag3AsS4", "space_group": "P-43n", "property": "surface energy and band edges", "of": {"face": "(2 1 0)", "termination": "half a plane of As, with S at 0.12 Å beneath it as cut"}, "method": {"name": "r²SCAN on a slab", "program": "dft"}, "notes": ["The cut leaves half of one plane on each side, and a face that ends in a whole plane can have very different values.", "The cut breaks 7.3 Ag–S (2.62 Å) and 3.6 As–S (2.19 Å) bonds per nm², for the two new faces together.", "The slab is bare and stoichiometric. A learned potential (PET-OMat) chose its cut and starting positions, from which r²SCAN relaxed it, with its middle held.", "The remaining notes are on the crystal's structure and ground state.", "r²SCAN puts Cu's and Ag's filled d levels too high, so such a compound's gap is typically 0.6 to 1.1 eV too narrow, and can close."], "caution": "Some of these results are doubtful; see the notes after them.", "structure": {"cell": {"a": 7.022}, "sites": [["Ag", "6c", 0.25, 0.5, 0], ["As", "2a", 0, 0, 0], ["S", "8e", 0.18, 0.18, 0.18]], "relaxed_in": "r²SCAN", "starting_structure": "a calculated one from the Open Quantum Materials Database", "slab": {"atoms": 192, "thickness_A": 18.8, "surface_cell": {"a": 14.04, "b": 15.7, "gamma": 90.0}}}, "values": {"surface_energy_J_per_m2": null, "ionisation_energy_eV": null, "electron_affinity_eV": null}, "ground_state": {"method": "r²SCAN", "program": "dft", "energy_above_hull_meV_per_atom": 34, "magnetic_order": "none"}, "notes_on_the_results": {"notes": ["More than 3.5 Å below the face, neighbouring atoms move 0.7 Å against each other as the slab relaxes, so it may no longer be a piece of this crystal. So its figures are unreliable, and none is given as a value.", "The remaining notes are on the crystal's structure and ground state.", "The crystal lies 34 meV per atom above another structure of this formula, a measured one (COD 1509825) in space group Pmn2_1."], "on_the_method": {"known_error": "None applies, since it gives no value."}}, "run_times": {"this_property": ["The learned potential PET-OMat, first guess at the structure, which DFT may not use (16 atoms): 8 s on 4 vCPUs (Intel Xeon).", "The learned potential PET-OMat, screening and relaxations of candidate slabs, 3 runs (at most 128 atoms): from 3.6 min (1 face) to 9.9 min (8 faces) on 16 vCPUs, summing to 19 min.", "r²SCAN single point, 19 runs: from 19 s (64 atoms, 6 k-points, cell with vacuum) to 12 min (192 atoms, 16 k-points, cell with vacuum) on 16 vCPUs, summing to 56 min.", "r²SCAN single point, 4 runs: from 19 s (16 atoms, 80 k-points) to 1.8 min (32 atoms, 42 k-points) on 4 vCPUs, summing to 4.0 min.", "r²SCAN relaxation in a fixed cell, 10 runs (cell with vacuum): from 60 s (64 atoms, 8 k-points, 5 steps) to 32 min (192 atoms, 9 k-points, 14 steps) on 16 vCPUs, summing to 68 min.", "r²SCAN single point with band energies (96 atoms, 8 k-points, bands at 17 k-points, cell with vacuum): 2.3 min on 16 vCPUs (AMD EPYC).", "r²SCAN single point with band energies (16 atoms, 54 k-points, bands at 1 k-point): 11 s on 4 vCPUs (AMD EPYC).", "r²SCAN single point with band energies (192 atoms, 16 k-points, bands at 12 k-points, cell with vacuum): 15 min on 32 vCPUs (Intel Xeon).", "HSE06 single point with band energies (16 atoms, 54 k-points, bands at 1 k-point): 27 s on 16 vCPUs (AMD EPYC).", "HSE06 single point (64 atoms, 6 k-points, cell with vacuum): 10 min on 16 vCPUs (Intel Xeon).", "Together these used 50 vCPU-hours.", "These runs were for 7 cuts of its faces together."]}}